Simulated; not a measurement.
{"formula": "W3MoSe8", "space_group": "P-6m2", "property": "a calculation that gave no result", "of": {"calculation": "full electron–phonon transport", "settings": {"carriers": "electrons"}}, "method": {"name": "An attempt at the Boltzmann equation with all phonons and electron–phonon matrix elements in PBEsol at the structure given", "program": "ABINIT 10.8.3, and our DFT code for HSE06's bands"}, "caution": "The crystal's structure or ground state is in some doubt; see the notes after the results.", "structure": {"cell": {"a": 3.301, "c": 26.271}, "sites": [["W", "1a", 0, 0, 0], ["W", "2h", "1/3", "2/3", 0.2502], ["Mo", "1b", 0, 0, 0.5], ["Se", "2g", 0, 0, 0.1869], ["Se", "2g", 0, 0, 0.3136], ["Se", "2h", "1/3", "2/3", 0.0634], ["Se", "2h", "1/3", "2/3", 0.4369]], "relaxed_in": "r²SCAN+rVV10", "starting_structure": "an ordered model of a disordered alloy, made by putting other elements into a structure from the Materials Project or the Crystallography Open Database and relaxing it with the learned potential PET-OMat"}, "ground_state": {"method": "r²SCAN+rVV10", "program": "our DFT code", "energy_above_hull_meV_per_atom": 1, "magnetic_order": "none"}, "notes_on_the_results": {"notes": ["The script that sets up and analyses its runs stopped with an error, which tells nothing about the crystal or the program.", "The remaining notes are on the crystal's structure and ground state.", "At its size, the gap in r²SCAN+rVV10 is typically 20 to 40% too narrow, by our tests, and can be under half the real one."]}, "run_times": {"this_calculation": ["ABINIT, PBEsol search for band valleys with its ground state (12 atoms, bands with spin–orbit coupling): 63 min on 32 vCPUs (Intel Xeon).", "ABINIT, PBEsol DFPT electron–phonon coupling with its ground state and iterative Boltzmann mobilities, unfinished (12 atoms, 50-point q-mesh, bands with spin–orbit coupling): 11 h on 60 vCPUs (Intel Xeon)."]}}